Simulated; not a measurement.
{"formula": "BaAgSeF", "space_group": "P4/nmm", "property": "point defect", "of": {"defect": "Mn on Ag's site"}, "method": {"name": "HSE06 supercell at one k-point, with the atoms held where r²SCAN left them after a search in PBEsol, and corrected for its size", "program": "VASP 6.6.1, with our DFT code for the band gap and the permittivities, and pydefect 0.10.1 for the correction", "known_error": "Twelve levels of V to Ni in five semiconductors, none an oxide or halide, lay 0.2 eV too near the valence band on average and up to 0.75."}, "notes": ["Charges from +4 to 0 were calculated, in a supercell of 48 atoms whose images lie 9.7 Å apart. There, at one mean-value k-point, away from Γ, VASP relaxed 27 defect structures with PBEsol, and then, with r²SCAN, the best at each charge that the defect held. A relaxation stops, often at its first step in the second functional, once it is predicted to gain under 4 meV more in the first or 8 meV in the second, and that gain is counted. One that runs out of steps may have up to 50 meV left. The size correction (after Kumagai and Oba) uses a static permittivity of 12.7 to 14.8 by axis.", "Where Mn has a partly filled d or f shell, its levels are less sure, since its structures and spins come from semilocal functionals, and a hybrid too can misplace such a shell.", "Only the nearest neighbours are listed, so longer bonds may be left out.", "The remaining notes are on the crystal's structure and ground state.", "r²SCAN puts Cu's and Ag's filled d levels too high, so such a compound's gap is typically 0.6 to 1.1 eV too narrow, and can close."], "caution": "Some of these results are doubtful; see the notes after them.", "values": {"host_band_gap_eV": 2.27, "stable_charges": [1, 0], "further_charges_may_be_stable": true, "transition_levels": [{"charges": "+1/0", "above_valence_band_eV": null, "below_conduction_band_eV": null}]}, "structure": {"origin_choice": 2, "cell": {"a": 4.354, "c": 9.489}, "sites": [["Ag", "2a", 0.75, 0.25, 0], ["Ba", "2c", 0.25, 0.25, 0.3411], ["Se", "2c", 0.25, 0.25, 0.8185], ["F", "2b", 0.75, 0.25, 0.5]], "relaxed_in": "r²SCAN", "starting_structure": "a calculated one from the Materials Project"}, "ground_state": {"method": "r²SCAN", "program": "our DFT code", "energy_above_hull_meV_per_atom": 0, "magnetic_order": "none"}, "notes_on_the_results": {"notes": ["VASP then ran HSE06 on two of the defect's structures and on the perfect cell, with the atoms held. Those are the states that were stable in r²SCAN or might become so, with any other spin that lay lowest in PBEsol but that neither of the two could hold, and the hybrid hasn't tested any other charge. The valence-band top is the perfect cell's highest level, moved by r²SCAN's step from its k-point to the true top, and the gap of 2.3 eV is HSE06's by our DFT code.", "As the Fermi level rises through the gap, the defect's charge goes from +1 to 0. (+1/0) isn't settled: at a charge of 0, a further electron may well be held like the one before it, but this method can't show by how much. It isn't known whether the defect can turn negative.", "Counting from the valence-band top, the study from r²SCAN's energies, in the same gap, has (+1/0) not settled.", "At a charge of +1, with five unpaired electrons and 96% of the atoms' spin on one Mn, it has 4 Se at 2.58 Å and 4 Ag at 3.17 Å, where Ag had 4 Se at 2.78 Å and 4 Ag at 3.08 Å.", "These further numbers aren't settled. By HSE06's own states, at +1 and 0, (+1/0) lies 0.36 eV inside the conduction band."]}, "run_times": {"this_property": ["Our DFT code, r²SCAN single point (8 atoms, 64 k-points): 11 s on 4 vCPUs (AMD EPYC).", "Our DFT code, HSE06 single point (8 atoms, 64 k-points): 13 s on 16 vCPUs (AMD EPYC).", "Our DFT code, r²SCAN single point with band energies (8 atoms, 147 k-points, bands at 4 k-points): 11 s on 4 vCPUs (AMD EPYC).", "Our DFT code, r²SCAN DFPT Γ-point phonons, permittivity and Born charges with their ground state (8 atoms, 72 k-points, further k-points of its own for the field's response): 31 s on 16 vCPUs (AMD EPYC).", "pydefect, finite-size charge corrections, 27 runs: 2 to 3 s each on 4 vCPUs, summing to 64 s.", "Its runs, timed or not, include those on the perfect crystal, and the semilocal search for the defect's structures."]}}